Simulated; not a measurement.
{"formula": "Ca3Al2O6", "space_group": "I4/mmm", "property": "point defect", "of": {"defect": "La on Ca's site", "site": ["Ca", "4e", 0, 0, 0.1829]}, "method": {"name": "r²SCAN supercell at one k-point, searched from several starting structures in PBEsol, relaxed in VASP, given its energies by single points in our DFT code, corrected for its size, and set against HSE06's band edges", "program": "VASP 6.6.1 for the supercells' structures, with our DFT code for their energies, our DFT code for the band edges and the permittivity, and pydefect 0.10.1 for the correction", "known_error": "Twenty donors' levels were 0.15 eV from measured ones on average, but the seven deeper than 0.1 eV were 0.4 off and the worst 1.4; formation energies were 0.5 eV off for Schottky and Frenkel pairs, nearly all in halides, and a like calculation of neutral oxygen vacancies was 0.8 eV off. All those tests but the oxygen vacancies' had VASP's energies for the supercells, and not our DFT code's. The cells weren't relaxed again in our DFT code, which would usually change the energies only slightly. A capture's relaxation and emission peak are more sensitive to that."}, "notes": ["Charges from +1 to −1 were calculated, in a supercell of 99 atoms whose images lie 11.0 Å apart. There, at one mean-value k-point, away from Γ, VASP relaxed twelve defect structures with PBEsol, and then, with r²SCAN, the best at each charge that the defect held. A relaxation stops, often at its first step in the second functional, once it is predicted to gain under 4 meV more in the first or 8 meV in the second, and that gain is counted. One that runs out of steps may have up to 50 meV left. The size correction (after Kumagai and Oba) uses a static permittivity of 12.1 to 17.3 by axis. Of two sites it is on the one that is lowest at a charge of +1, by 0.50 eV in PBEsol. Its other charges were started only there, and on another site its levels may differ.", "The remaining notes are on the crystal's structure and ground state.", "The gap in r²SCAN is typically 20 to 30% too narrow, by our tests."], "caution": "Some of these results are doubtful; see the notes after them.", "structure": {"cell": {"a": 3.655, "c": 18.892}, "sites": [["Ca", "2a", 0, 0, 0], ["Ca", "4e", 0, 0, 0.1829], ["Al", "4e", 0, 0, 0.3975], ["O", "4e", 0, 0, 0.3031], ["O", "8g", 0, 0.5, 0.0832]], "relaxed_in": "r²SCAN", "starting_structure": "a calculated one from the Open Quantum Materials Database"}, "values": {"host_band_gap_eV": 4.21, "stable_charges": [1, 0, -1], "transition_levels": [{"charges": "+1/0", "above_valence_band_eV": 3.58, "below_conduction_band_eV": 0.62}, {"charges": "0/-1", "above_valence_band_eV": 4.0, "below_conduction_band_eV": 0.21}], "formation_energy_with_fermi_level_at_valence_band_top_eV": {"+1": -2.63, "0": 0.95, "-1": 4.95}, "formation_energy_with_fermi_level_in_mid_gap_eV": -0.53, "growth_for_these_energies": {"favours_the_defect": "most", "chemical_potentials_from_elements_at_0_K_eV": {"La": -1.37, "Ca": -0.93}, "in_equilibrium_with": ["the phases into which the crystal would decompose, in its place", "solid CaO from the Materials Project", "solid Ca₂Al₂O₅ from the Materials Project", "solid LaAl₃ from the Materials Project", "solid LaAlO₃ from the Materials Project"]}, "unpaired_electrons": {"+1": 0, "0": 1, "-1": 0}, "capture_of_a_carrier": {"charge_before": 0, "captures": "hole", "zero_phonon_line_eV": 3.58, "relaxation_energy_eV": 1.41, "mean_phonon_energy_meV": 71, "huang_rhys_factor": null, "classical_barrier_to_nonradiative_capture_eV": null, "emission_peak_if_radiative_eV": 2.18, "emission_width_at_300_K_eV": 0.79}}, "ground_state": {"method": "r²SCAN", "program": "our DFT code", "energy_above_hull_meV_per_atom": 42, "magnetic_order": "none"}, "notes_on_the_results": {"notes": ["Aligned by the mean electrostatic potential, HSE06's valence-band top lies 0.82 eV below r²SCAN's, and its conduction-band bottom 0.18 eV above r²SCAN's, whose gap is 3.21 eV with the supercell's settings. Unless it is said below, a deep level stays put while those edges move, so its depth changes by that edge's shift.", "The formation energies and levels are from single points in our DFT code with r²SCAN, at the same k-point, on the structures that VASP relaxed: the perfect cell's and the defect's at charges of +1, 0 and −1. The elements' energies are our DFT code's too, as the chemical potentials are. The structures, the spins, the orbitals that decide which states count and the relaxation that follows a capture are VASP's. So are r²SCAN's own gap and band edges above.", "At a charge of +1, it has 9 O at 2.28 to 2.63 Å, where Ca had 9 O at 2.27 to 2.62 Å. At a charge of 0, with one unpaired electron, it has 9 O at 2.32 to 2.63 Å, where Ca had 9 O at 2.27 to 2.62 Å. At a charge of −1, it has 9 O at 2.33 to 2.67 Å, where Ca had 9 O at 2.27 to 2.62 Å.", "These energies put the crystal 42 meV per atom above its competing phases of other formulas, so it is taken as level with them, which narrows the chemical potentials' range or fixes them.", "At a charge of 0 the defect can capture a hole from the valence-band top, which frees 3.58 eV. The atoms then move, by 1.9 amu^½ Å in mass-weighted distance, and give 1.41 eV to phonons, so the emission peaks at 2.18 eV. Of that relaxation, 0.33 eV is the correction for the cell's size, mostly for the ions' polarisation beyond it. The motion and its forces are only those within the cell. By the forces that set off that motion, the phonons' mean energy is 71 meV. That makes the band 0.75 eV wide at half its height in the cold, and 0.79 eV at 300 K. The classical barrier to capture and the Huang–Rhys factor are too sensitive to the small forces that were left on the initial structure to be given. Any error in HSE06's gap passes into these energies. Stiff modes rule the phonons' mean energy, so a Huang–Rhys factor made from it would be a lower bound. In our tests in GaN, this method's emission peaks were 0.15 to 0.9 eV too low.", "Where La has a partly filled d or f shell, its levels are less sure, since r²SCAN misplaces such a shell. Not every starting structure settled in the search for a distortion that traps an electron at a charge of +1, so a lower state at a charge of 0 may have been missed.", "O₂ is taken as no richer than at 1000 K and 1 bar, and all else is at 0 K. With the Fermi level less than 2.63 eV above the valence-band top its energy is below zero, so it would form until it had pushed the Fermi level back.", "Only the nearest neighbours are listed, so longer bonds may be left out. HSE06 often makes so wide a gap too narrow, by a few tenths of an eV or, in the widest, by over 2 eV, so levels may lie further from one edge or both than is given, and one just inside the true gap may be missed. The edges' error also passes into the formation energies of charged states, and of those with a shallow or localised carrier."]}, "run_times": {"this_property": ["Our DFT code, r²SCAN single point, 5 runs: from 6 s (11 atoms, 100 k-points) to 47 s (99 atoms, 1 k-point, spin-polarised) on 4 vCPUs (Intel Xeon), summing to 2.2 min.", "Our DFT code, HSE06 single point with band energies (11 atoms, 49 k-points, bands at 1 k-point): 10 s on 16 vCPUs (AMD EPYC).", "Our DFT code, r²SCAN single point with band energies (11 atoms, 144 k-points, bands at 4 k-points): 5 s on 4 vCPUs (Intel Xeon 6975P-C).", "Our DFT code, r²SCAN DFPT Γ-point phonons, permittivity and Born charges with their ground state (11 atoms, 100 k-points, further k-points of its own for the field's response): 15 s on 16 vCPUs (AMD EPYC).", "pydefect, finite-size charge corrections, 16 runs: 2 to 4 s each on 4 vCPUs (AMD EPYC), summing to 39 s.", "Its runs, timed or not, include those on the perfect crystal, and any on an element, but not those behind its hull of competing phases."]}}